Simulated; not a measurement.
{"formula": "LiCeNi4", "space_group": "F-43m", "property": "optical response and colour of a metal", "method": {"name": "r²SCAN", "program": "dft", "known_error": "In our tests on 21 metals, its reflectance near 633 nm missed the measured one by 4 percentage points in the median, but by 19 to 28 in copper, TiN and AuAl₂, and in an earlier test by 38 in VN."}, "notes": ["The spectrum is that of independent particles, without local fields or spin–orbit coupling. The free electrons' damping isn't calculated, but taken as 0.1 eV. The transitions between bands are smeared by 0.1 eV, and their lifetimes, which would smooth peaks and dips, are left out.", "A reflectance is a flat surface's at normal incidence, and the colour is that of its mirror reflection in daylight. They and ε are means over polarisations. The film is free-standing and has that mean ε, and the sunlight is AM1.5G. The sphere is far smaller than the wavelength, and a value for a range is a mean over photon energy.", "Correlation, which makes the electrons of a narrow f band heavier, is left out, so the real plasma energies are probably lower. r²SCAN misplaces the f levels of Ce, so the transitions from or to them are unreliable.", "The lowest plasmon is taken as the first energy at which ε₁ rises through zero with an ε₂ under 2, or under 5 if that zero is sharp. The strongest peak of energy loss can lie far higher. Over 8 eV ε₁ often grazes zero, so the plasmon can be many eV wide, and another zero could have counted. Its energy hasn't been tested against measurement.", "The remaining notes are on the crystal's structure and ground state.", "r²SCAN leaves the 4f electron of trivalent Ce at the Fermi level, which can make an insulator a metal. A partly filled 4f shell has several states in r²SCAN, and a calculation can end in one that is up to 0.1 eV per atom above the lowest."], "structure": {"cell": {"a": 6.873}, "sites": [["Li", "4a", 0, 0, 0], ["Ce", "4c", 0.25, 0.25, 0.25], ["Ni", "16e", 0.6261, 0.6261, 0.6261]], "relaxed_in": "r²SCAN", "starting_structure": "a calculated one from the Alexandria database"}, "values": {"unscreened_plasma_energy_of_free_electrons_eV": 2.74, "lowest_plasmon_eV": 9.83, "interband_onset_eV": null, "reflectance_percent": {"450 nm": 52, "550 nm": 57, "633 nm": 62, "650 nm": 62}, "permittivity_at_633_nm": {"ε1": -5.9, "ε2": 25}, "interband_ε2": {"0.5 eV": 72, "0.75 eV": 60, "1 eV": 55, "1.25 eV": 35, "1.5 eV": 34, "2 eV": 24, "3 eV": 16, "5 eV": 8.0}, "plasmonic_quality_−ε1/ε2_at_633_nm": 0.23, "colour_CIELAB": {"L*": 81, "a*": 1, "b*": 5, "C*": 5}, "sunlight_absorbed_by_an_opaque_piece_percent": 39, "daylight_through_a_10_nm_film_percent": 21, "absorption_of_a_small_sphere_in_water_um2_per_um3": {"400 to 700 nm": 15, "700 to 1350 nm": 4.1}, "mean_interband_ε2_from_800_to_2500_nm": 49}, "ground_state": {"method": "r²SCAN", "program": "dft", "energy_above_hull_meV_per_atom": 0, "magnetic_order": "none"}, "notes_on_the_results": {"notes": ["The mean ε₁ first rises through zero at 0.25 eV, but with an ε₂ of 101 that is too damped to count as a plasmon. The lowest zero that is sharp, or has little loss, is the plasmon at 9.83 eV.", "The mean ε₂ of the transitions between bands is already over 1 at 0.3 eV, the lowest energy that is looked at, so no onset is given. A clear window, in which it stays under 1 just above the plasmon, is looked for only where the plasmon lies under 5 eV.", "The absorption of a small sphere of it in water has no strong, clear peak between 0.5 and 5 eV, but rises to 64 μm² per μm³ by 5 eV. The sphere's plasmon needs ε₁ near −3.5 and a small ε₂."]}, "run_times": {"this_property": ["r²SCAN single point with independent-particle optics (6 atoms, 9×9×9 k-mesh, 102 bands, k·p interpolation between the k-points): 18 s on 4 vCPUs (AMD EPYC)."]}}